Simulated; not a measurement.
{"formula": "Zr2VPdN", "space_group": "P4/mmm", "property": "orbital make-up of the electronic states", "method": {"name": "r²SCAN, with Löwdin's projections of the states", "program": "our DFT code", "known_error": "In our tests on 61 crystals, our DFT code and VASP agreed within 0.05 eV on a centre and 1 point on a share nine times in ten, but another choice of orbitals often changes a share by 10 to 60% of itself, and typically moves a centre by 0.1 eV, or by 0.3 for an early metal's d and 0.7 for a metal's p."}, "notes": ["Our DFT code projects the states on free atoms' orbitals, made orthogonal by Löwdin's method, and our own script averages over energy, so counts and shares are approximate.", "A shell's centre is the mean energy of the middle 80% of its filled states, over all its element's atoms, and its marks are the means around their 10% and 90% points. Its count includes its share of the bonds, so a formally empty shell has one too.", "What a shell has below the lowest energy that is counted, as in the 2s bands of N, O and F, is left out, so its count can be short.", "Energies are from the Fermi level, and states are counted down to −12 eV. A shell may have gaps between its marks, so its centre is a mean and needn't be a level. Weight in a distant band can pull a mark far out, and the centre too.", "Densities of states are of both spins, and are converged to about 5%, except beside narrow peaks and in dips. Those at the Fermi level are averaged over about 0.1 eV, so beside a steep edge they take in its tail.", "The rest of the states lies in shells that aren't named, such as most elements' outer s, or in no orbital, as between the atoms. Most metals' empty p shells aren't projected on, so their neighbours' counts and shares take in part of that weight.", "The remaining notes are on the crystal's structure and ground state.", "r²SCAN can give a metal moments that are too large, or that the real one lacks, and can choose the wrong order."], "structure": {"cell": {"a": 4.466, "c": 3.938}, "sites": [["Zr", "2e", 0, 0.5, 0.5], ["V", "1a", 0, 0, 0], ["Pd", "1c", 0.5, 0.5, 0], ["N", "1b", 0, 0, 0.5]], "relaxed_in": "r²SCAN", "starting_structure": "a calculated one from the Alexandria database"}, "values": {"filled_shells": {"Zr 4d": {"electrons_per_atom": 2.8, "centre_eV": -2.44, "lower_mark_eV": -5.5, "upper_mark_eV": -0.5}, "V 3d": {"electrons_per_atom": 3.7, "centre_eV": -1.66, "lower_mark_eV": -5.0, "upper_mark_eV": -0.5}, "Pd 4d": {"electrons_per_atom": 9.2, "centre_eV": -3.5, "lower_mark_eV": -4.1, "upper_mark_eV": -2.4}, "N 2p": {"electrons_per_atom": 4.1, "centre_eV": -5.27, "lower_mark_eV": -6.6, "upper_mark_eV": -3.4}}, "states_at_the_fermi_level_per_eV_per_atom": 0.32, "mean_states_per_eV_per_atom_in_ranges_from_the_fermi_level": {"−1.5 to 0 eV": 0.85, "−0.3 to 0 eV": 0.34, "0 to 0.3 eV": 0.42, "0 to 1.5 eV": 0.67}, "shares_at_the_fermi_level_percent": {"Zr 4d": 54, "V 3d": 13, "Pd 4d": 12, "N 2p": 1, "the rest": 20}, "states_at_the_fermi_level_per_eV_per_atom_of_its_element": {"Zr 4d": 0.43, "V 3d": 0.22, "Pd 4d": 0.2, "N 2p": 0.016}}, "ground_state": {"method": "r²SCAN", "program": "our DFT code", "energy_above_hull_meV_per_atom": 37, "magnetic_order": "antiferromagnetic"}, "notes_on_the_results": {"notes": ["Within 1.5 eV of the Fermi level the density of states, per eV and atom and averaged over about 0.1 eV, is highest (1.28) at −1.15 eV. It stays above half of that from −1.53 to −0.38 eV, which reaches beyond those 1.5 eV. Within 1.5 eV of the Fermi level it is lowest (0.27) at −0.10 eV."]}, "run_times": {"this_property": ["Our DFT code, r²SCAN single point with density of states (10 atoms, 320 k-points, 2,025-point k-mesh for the density of states, spin-polarised): 25 s on 16 vCPUs (Intel Xeon)."]}}